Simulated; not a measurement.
{"formula": "Ba2AuIn12", "space_group": "P4/nbm", "property": "relaxed structure and formation energy", "method": {"name": "r²SCAN", "program": "dft", "known_error": "On alloys and other crystals with few anions or none in our tests, it missed measured formation enthalpies by 0.05 eV per atom and volumes by 1.5% on average. Its competing phases and elements may have used any of our builds. Put on one zero, their energies agreed within 0.13 meV per atom in nine of ten, but about one magnetic run in fifty ended in another state."}, "notes": ["The values with spin–orbit coupling rest on a further run, with no atom moved. All the others leave it out.", "The hull is built from a list of measured and predicted phases of these elements, in the same method. Most of those were relaxed by a learned potential and then loosely by DFT, which in a few left the potential's cell as it was.", "In our tests the cohesive energies of 22 transition metals missed by 0.4 eV per atom on average, and a compound carries its elements' errors in proportion.", "The states at the Fermi level are averaged over about 0.1 eV.", "A label such as In1 counts that element's sites, in the structure's order.", "The formation energy is relative to bcc Ba, fcc Au and tetragonal In.", "Our list of phases has no other structure of this formula, so none was compared."], "structure": {"origin_choice": 2, "cell": {"a": 6.914, "c": 17.814}, "sites": [["Ba", "4h", 0.75, 0.25, 0.2462], ["Au", "2c", 0.75, 0.25, 0], ["In", "4g", 0.25, 0.25, 0.1805], ["In", "4g", 0.25, 0.25, 0.341], ["In", "8m", 0, 1, 0.0856], ["In", "8m", 0.0724, 0.9276, 0.4291]], "relaxed_in": "r²SCAN", "before_relaxation": {"source": "a calculated one from the Alexandria database", "space_group": "P4/nbm", "origin_choice": 2, "cell": {"a": 7.024, "c": 17.829}, "sites": [["Ba", "4h", 0.75, 0.25, 0.2442], ["Au", "2c", 0.75, 0.25, 0], ["In", "4g", 0.25, 0.25, 0.1819], ["In", "4g", 0.25, 0.25, 0.3443], ["In", "8m", 0.0001, 0.9999, 0.0858], ["In", "8m", 0.0818, 0.9182, 0.4311]]}}, "values": {"formation_energy_eV_per_atom": -0.392, "energy_above_hull_meV_per_atom": 14, "cohesive_energy_eV_per_atom": 2.81, "band_gap_eV": 0.0, "states_at_fermi_level_per_eV_per_atom": 0.34, "unenhanced_sommerfeld_coefficient_mJ_per_K2_per_mol_of_atoms": 0.81, "density_g_per_cm3": 7.21, "volume_Å3_per_atom": 28.38, "magnetic_order": "none", "formation_energy_with_spin_orbit_eV_per_atom": -0.399, "band_gap_with_spin_orbit_eV": 0.0, "states_at_fermi_level_with_spin_orbit_per_eV_per_atom": 0.33, "dimensions_of_bonding": 3, "is_polar": false, "nearest_neighbours_Å": {"In–In": 2.86, "Au–In": 2.88, "Ba–In": 3.65}, "neighbours": {"Ba": "14 In at 3.65 to 3.85 Å", "Au": "8 In at 2.88 Å [cube]", "In1": "5 In (1 at 2.86 and 4 at 2.97 Å) and 4 Ba at 3.65 Å", "In2": "5 In (1 at 2.86 and 4 at 2.99 Å) and 4 Ba at 3.85 Å", "In3": "2 Au at 2.88 Å, 7 In (2 at 2.97, 1 at 3.05 and 4 at 3.46 Å) and 2 Ba at 3.76 Å", "In4": "10 In (3 at 2.90 to 2.99 and 7 at 3.47 to 3.60 Å) and 1 Ba at 3.69 Å"}, "lowest_mixture_of_other_formulas": [{"formula": "BaIn4", "space_group": "I4/mmm", "share_of_atoms": 0.444, "formation_energy_eV_per_atom": -0.513, "structure_is_from": "the Materials Project"}, {"formula": "BaIn7", "space_group": "P4/mmm", "share_of_atoms": 0.356, "formation_energy_eV_per_atom": -0.326, "structure_is_by_analogy": true}, {"formula": "AuIn2", "space_group": "Fm-3m", "share_of_atoms": 0.2, "formation_energy_eV_per_atom": -0.312, "structure_is_from": "the Materials Project"}], "energy_above_that_mixture_meV_per_atom": 14}, "notes_on_the_results": {"notes": ["DFT reaches this structure both by itself and after a learned potential has taken the relaxation's first steps. No distortion of lower symmetry was looked for, except any that an order of spins or orbitals brings, so the crystal may be unstable against one.", "No moments survive from a start with parallel spins."]}, "run_times": {"relaxation_and_ground_state": ["The learned potential PET-MAD, first guess at the structure, which DFT may not use (30 atoms): 13 s on 4 vCPUs (AMD EPYC).", "r²SCAN single point, 3 runs (30 atoms): from 55 s (36 k-points, light settings) to 68 s (16 k-points, spin-polarised) on 4 vCPUs (Intel Xeon), summing to 3.1 min.", "r²SCAN single point, 2 runs (30 atoms): 23 s (36 k-points, spin-polarised, light settings) and 30 s (100 k-points) on 16 vCPUs (Intel Xeon).", "r²SCAN relaxation, 3 runs (30 atoms): from 30 s (16 k-points, 7 steps) to 93 s (64 k-points, 10 steps) on 16 vCPUs (Intel Xeon), summing to 3.1 min.", "r²SCAN single point with band energies (30 atoms, 64 k-points, bands at 40 k-points): 47 s on 16 vCPUs (Intel Xeon).", "r²SCAN single point with density of states (30 atoms, 36 k-points, 288-point k-mesh for the density of states): 48 s on 16 vCPUs (Intel Xeon).", "r²SCAN+SOC single point with density of states (30 atoms, 36 k-points, 288-point k-mesh for the density of states): 95 s on 16 vCPUs (Intel Xeon).", "Together these used 2.1 vCPU-hours."]}}